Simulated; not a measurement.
{"formula": "K4Ce3ScS8", "space_group": "R-3m", "property": "orbital make-up of the electronic states", "method": {"name": "r²SCAN+rVV10, with Löwdin's projections of the states", "program": "our DFT code", "known_error": "In our tests on 61 crystals, our DFT code and VASP agreed within 0.05 eV on a centre and 1 point on a share nine times in ten, but another choice of orbitals often changes a share by 10 to 60% of itself, and typically moves a centre by 0.1 eV, or by 0.3 for an early metal's d and 0.7 for a metal's p."}, "notes": ["Our DFT code projects the states on free atoms' orbitals, made orthogonal by Löwdin's method, and our own script averages over energy, so counts and shares are approximate.", "A shell's centre is the mean energy of the middle 80% of its filled states, over all its element's atoms, and its marks are the means around their 10% and 90% points. Its count includes its share of the bonds, so a formally empty shell has one too.", "Energies are from the valence-band top, and states are counted down to −12 eV, or −17 for K 3p, Ce 5d, Sc 3d and S 3p. A shell may have gaps between its marks, so its centre is a mean and needn't be a level. Weight in a distant band can pull a mark far out, and the centre too.", "The shares of the highest filled and the lowest empty state are means over any states that are degenerate with them. Those within 0.3 eV can differ, since a flatter band nearby can outweigh that state.", "The rest of the states lies in shells that aren't named, such as most elements' outer s, or in no orbital, as between the atoms. Most metals' empty p shells aren't projected on, so their neighbours' counts and shares take in part of that weight.", "The d shells of Ce and Sc are wide enough to take in part of the neighbours' states, so their weight in the filled states can be too high.", "These states are calculated without spin–orbit coupling, which would split Ce 4f.", "The remaining notes are on the crystal's structure and ground state.", "r²SCAN leaves the 4f electron of trivalent Ce at the Fermi level, which can make an insulator a metal. A partly filled 4f shell has several states in r²SCAN, and a calculation can end in one that is up to 0.1 eV per atom above the lowest.", "Beside the open 4f shell of trivalent Ce, Eu or Yb, the gap in r²SCAN+rVV10 usually opens at the 4f levels, and was 4 to 8 times too narrow in our tests on five oxides.", "r²SCAN+rVV10 can choose the wrong magnetic order, or give one to a crystal that really has none."], "caution": "The crystal's structure or ground state is in some doubt; see the notes after the results.", "values": {"filled_shells": {"K 3p": {"electrons_per_atom": 6.0, "centre_eV": -14.59, "lower_mark_eV": -15.1, "upper_mark_eV": -14.2}, "Ce 5d": {"electrons_per_atom": 1.7, "centre_eV": null, "lower_mark_eV": null, "upper_mark_eV": -2.9}, "Ce 4f": {"electrons_per_atom": 1.2, "centre_eV": -0.33, "lower_mark_eV": -2.6, "upper_mark_eV": 0.0}, "Sc 3d": {"electrons_per_atom": 1.5, "centre_eV": null, "lower_mark_eV": null, "upper_mark_eV": -2.9}, "S 3p": {"electrons_per_atom": 4.9, "centre_eV": -3.21, "lower_mark_eV": -4.2, "upper_mark_eV": -2.4}}, "shares_within_0.3_eV_of_the_valence_band_top_percent": {"Ce 4f": 98, "Ce 5d": 1}, "shares_within_0.3_eV_of_the_conduction_band_bottom_percent": {"Ce 5d": 36, "Sc 3d": 33, "Ce 4f": 12, "S 3p": 7, "the rest": 12}, "shares_of_the_highest_filled_state_percent": {"Ce 4f": 100}, "shares_of_the_lowest_empty_state_percent": {"Ce 5d": 47, "Sc 3d": 33, "S 3p": 8, "the rest": 13}, "other_spins_edge_below_the_valence_band_top_eV": 0.03, "other_spins_edge_above_the_conduction_band_bottom_eV": 0.04, "top_and_bottom_have_opposite_spins": false}, "structure": {"cell": {"a": 8.238, "c": 21.785}, "sites": [["K", "3a", 0, 0, 0], ["K", "9e", 0.5, 0, 0], ["Ce", "9d", 0.5, 0, 0.5], ["Sc", "3b", 0, 0, 0.5], ["S", "6c", 0, 0, 0.2378], ["S", "18h", 0.1567, 0.8433, 0.5678]], "relaxed_in": "r²SCAN+rVV10", "starting_structure": "a calculated one from the Alexandria database"}, "ground_state": {"method": "r²SCAN+rVV10", "program": "our DFT code", "energy_above_hull_meV_per_atom": 25, "magnetic_order": "ferrimagnetic", "kind_of_order_is_decided_in_this_method": false}, "notes_on_the_results": {"notes": ["Part of Ce 5d lies far down, among the s bands, which pull its lower mark down to −12.8 eV, and can pull its centre too, which comes out at −4.61 eV, so neither is given as a value.", "Part of Sc 3d lies far down, among the s bands, which pull its lower mark down to −9.0 eV, and can pull its centre too, which comes out at −3.62 eV, so neither is given as a value.", "The highest energy at which K 3p holds most of the states is −14.35 eV, and the next band begins 0.85 eV above that.", "The remaining notes are on the crystal's structure and ground state.", "The magnetic order is undecided, since the lowest states are too close to rank with confidence.", "The magnetic order is in doubt, since the runs that ranked the orders may have filled the orbitals differently."]}, "run_times": {"this_property": ["Our DFT code, r²SCAN+rVV10 single point with density of states (16 atoms, 5×5×5 k-mesh, 8×8×8 k-mesh for the density of states, spin-polarised): 4.2 min on 16 vCPUs (Intel Xeon)."]}}